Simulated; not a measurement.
{"subject": "β-Ga₂O₃ with Cl on 1.67% of the O sites (9.5×10²⁰ cm⁻³)", "series": ["Dopants on 1.67% of the O sites of β-Ga₂O₃ (9.5×10²⁰ cm⁻³)", "Cl on O in β-Ga₂O₃"], "host": {"name": "β-Ga₂O₃", "space_group": "C2/m", "conventional_vectors_ang": {"a": [12.256, 0.0, 0.005], "b": [0.0, 3.04, 0.0], "c": [-1.389, 0.0, 5.641]}, "about": "Its lattice was relaxed beforehand in our DFT code, with r²SCAN.", "conduction_edge_at": "Γ", "valence_edge_at": "a point 0.70 Å⁻¹ from Γ"}, "cell": {"about": "One neutral dopant in a periodic cell with the undoped lattice, so the dopants form an ordered array, all of them substitutional, with no pairs, clusters or compensating defects. It doesn't show whether so much can be dissolved, or how much of it would be active in a real sample. In particular, one neutral dopant can't form a negative DX centre by taking another's electron.", "formula": "Ga40O59Cl", "nearest_dopants_apart_ang": 10.6, "vectors_ang": [[4.74, 7.599, 5.643], [-4.74, 7.599, -5.643], [-2.777, 0.0, 11.282]]}, "structure": {"method": "r²SCAN in VASP 6.6.1 (our patched build), on a k-mesh of 3×3×3, through Γ, with our own optimiser. PBEsol first relaxed 8 starts with no symmetry in a cell of 60 atoms: the dopant on each of the 3 distinct sites, and on the best one or two, with its neighbours moved out or in, with a bond broken in either of two ways, and shaken. r²SCAN then relaxed the lowest few there, each with the symmetry that it nearly had, and the best once more with no symmetry and a bond stretched. The lowest, and up to three others that might be lower at this concentration, were then relaxed in this cell. A form with less symmetry is taken only if it's lower by about 0.03 eV. In r²SCAN, a dopant whose valence differs from the replaced atom's began with a moment, and unless one is given lost it, or was lower without it. A hybrid's own relaxation, which wasn't run, might trap a carrier that this leaves free.", "site": "O 4i, beside 3 Ga (1 of them tetrahedral)", "point_group": "m", "keeps_the_site's_symmetry": true, "dopant's_move_ang": 0.37, "bonds_ang": ["Ga 2.285", "Ga 2.381", "Ga 2.381"], "the_replaced_atom's_bonds_ang": ["Ga 1.836", "Ga 1.945", "Ga 1.945"], "atoms_near_the_dopant_ang": ["Cl 0.000 0.000 0.000", "Ga -0.978 0.000 -2.066", "Ga -0.698 1.662 1.556", "Ga -0.698 -1.662 1.556", "O 2.161 1.527 -1.001", "O 2.160 -1.527 -1.001", "O -0.820 0.000 2.747", "O 1.240 1.542 2.108", "O 1.240 -1.541 2.108", "O 0.606 0.000 -2.954", "O -1.815 1.576 -1.847", "O -1.815 -1.576 -1.847", "O -0.289 3.053 0.271", "O -0.289 -3.053 0.271", "Ga 2.591 1.537 0.790", "Ga 2.591 -1.537 0.790", "O -2.537 -1.520 1.052", "O -2.537 1.520 1.052", "Ga 2.495 0.000 -2.159", "Ga -0.731 3.042 -1.511", "Ga -0.731 -3.041 -1.511", "Ga -3.553 0.000 0.772", "Ga 1.094 0.000 3.497", "O 3.567 0.000 1.081", "O -4.031 0.000 -0.998", "O 0.581 3.022 -2.836", "O 0.581 -3.021 -2.836"]}, "lattice_strain": {"method": "r²SCAN in VASP 6.6.1 (our patched build): the doped cell's stress, less the undoped cell's and corrected for the plane waves' cutoff and the forces left on its atoms, over the host's stiffness. This is the strain that would free the cell, to first order, averaged over the dopant's orientations. It includes the free carriers' own effect. The bands below are at the undoped lattice, and the gap's further change is the undoped host's under this strain, in r²SCAN.", "known_error": "Against measured lattices, for 17 dopants in Si, Ge, diamond, GaAs, GaSb and two oxides, the median error in the strain over the dopants' density was 0.25 Å³, or 9%, with every sign right, which passed our check. In those oxides, Nb's in SrTiO₃ was 1% too large, and Sn's in In₂O₃ 37% too small. It has no layered host.", "mean_linear_strain_percent": 0.516, "by_axis_percent": {"along a": 0.444, "along b": 0.463, "normal to a and b": 0.641}, "linear_strain_over_the_dopants'_density_ang3": 5.43, "gap's_further_change_eV": -0.124}, "bands": {"method": "Each method is a self-consistent run in VASP 6.6.1 (our patched build) on the structure above, with a Gaussian smearing of 0.08 eV and no spin–orbit coupling. Our own script unfolds its orbitals by projecting them on the host's Bloch states. A doped cell's band edge is where most of the weight of the host's edge state has gone, so the dopant's own states may lie in the gap beyond it. Where the dopant splits degenerate states, an edge or valley is the mean of those that fold onto one k-point of the cell. Changes are from the same cell with no dopant, and an edge's own shift is against the mean potential at the cores of the host's atoms beyond the dopant's neighbours. A share on an atom is that of the weight within all the atoms' spheres. Carriers count as free where over half of their orbital (or 35%, if that gives a whole number of them) lies on the host's few states nearest the edge, or nearly all on its nearest dozen, and the edge itself holds some. Two filled orbitals that share one such state evenly count as one. The plane waves reach 430 eV, with the PAW files Cl_GW, Ga_d_GW and O_GW. The undoped host's Fermi surface for that many carriers comes from fine k-meshes of its primitive cell, in the same method, at 0 K, and gives the rigid bands' values. The unfolded band's shift and slope at one pair of k-points then give the values with the dopant, and those with the same carriers in a uniform background in its place. Those points lie away from the array's Bragg planes, on HSE06's surface for the nearest of 0.5, 1, 2 or 3 carriers in the cell. An ordered array also slows an orbital just by mixing in the host's states that it folds nearby, as a random alloy wouldn't. So the slope is divided by that which the same mixture of up to 14 of the nearest would have in the rigid bands. The Fermi level and the edges keep the array's repulsion between those states, except among nearly level ones, whose mean is taken. The optical mass is ne²/ε₀ωp², with ωp unscreened, so a measured plasma edge lies lower by about √ε∞. It has no enhancement by phonons. None of these functionals has the carriers' dynamical screening, which narrows a real doped crystal's gap, and only the hybrid has part of their exchange. The absorption edge is the lowest vertical transition that the carriers don't block, whether or not it's allowed, with no excitons or band tails. The band that holds no carriers is taken to shift as its edge does. The array folds host states near the conduction edge onto each other, and the dopant's self-consistent potential mixes them. The scattering potential is the root-mean-square matrix element between those that first become nearly level, about 1.19 eV from the edge and 0.67 Å⁻¹ apart, times the cell's volume. Where a second band is nearly level at the same wavevector, the mean includes the element with it too, which may be zero by symmetry. In the Born approximation the rate of scattering between them goes as its square. It isn't a mobility, and says nothing of scattering between other states. It's left out where the dopant mixes them strongly with further levels.", "known_error": "The masses missed our check against measured plasma energies: for 10 pairs of host and dopant, HSE06's median error was 32%, and the meta-GGAs' 19 to 34%. In HSE06, Mo in In₂O₃ got no mass, and counts as a miss. P in Ge was within 1%, Sn in In₂O₃ about 10% too light, C in GaAs 45% too heavy, and Nb in SrTiO₃ 65% too light. Two labs' masses for Al in ZnO themselves differ by a factor of 1.8. The rise of the absorption edge, or of the Fermi level over the valence edge, missed our check: for 10 donors in oxides and GaN, HSE06's was always above the measured one, by a median of 0.24 eV, or 82%, and the meta-GGAs' by 0.23 to 0.29 eV. It had the right order in 39 of the 41 pairs of one lab's samples that differ by over 0.05 eV. The gap's narrowing by carriers missed our check: for Si in β-Ga₂O₃ and Zn in GaAs, HSE06 gave only about 12% of that inferred from measurements, and the meta-GGAs about 5%. In our tests on F in ZnO and Al in Si, a cutoff of 620 eV with finer grids moved the meta-GGAs' change of gap, Fermi level and mass by at most 1%. For Al in 54 atoms of Si, a finer k-mesh moved HSE06's by 3%, 1% and under 1%. The array's shape matters. For 147 dopants in two shapes of cell, scaled to one concentration, r²SCAN's change of gap differed by a median of 0.012 eV (28% of it), and for one in ten by over 0.04 eV, or more than its own size. Between two shapes of cell, for 120 donors and acceptors in r²SCAN, the dopant's effect on the Fermi level differed by a median of 0.006 eV (2% of its depth), and for one in ten by over 0.04 eV (9%). Its effect on the mass differed by under 4% of the mass for nine in ten.", "HSE06, a screened hybrid": {"k_mesh": "2×2×2, shifted off Γ", "spin": "It was run without spin.", "outcome": "Each dopant gives 1 free electron to the host's conduction band, or 9.5×10²⁰ cm⁻³.", "undoped_gap_eV": 4.151, "gap_change_eV": -0.1, "conduction_edge": {"shift_eV": -0.101, "weight_kept_percent": 99, "on_the_dopant_percent": 0.8}, "valence_edge": {"shift_eV": -0.001, "weight_kept_percent": 96, "on_the_dopant_percent": 1.9}, "free_electrons": {"with_the_dopant": {"fermi_level_above_the_conduction_edge_eV": 1.062, "fermi_level_above_the_valence_edge_eV": 5.113, "absorption_edge's_rise_eV": 0.972, "optical_mass_in_electron_masses": 0.407, "unscreened_plasma_energy_eV": 1.8}, "undoped_in_a_uniform_background": {"gap_change_eV": -0.108, "fermi_level_above_the_conduction_edge_eV": 1.071, "absorption_edge's_rise_eV": 0.973, "optical_mass_in_electron_masses": 0.403, "unscreened_plasma_energy_eV": 1.8}, "undoped_with_rigid_bands": {"fermi_level_above_the_conduction_edge_eV": 1.044, "absorption_edge's_rise_eV": 1.053, "optical_mass_in_electron_masses": 0.412, "optical_mass_by_axis": {"along a": 0.423, "along b": 0.41, "normal to a and b": 0.404}, "unscreened_plasma_energy_eV": 1.78, "states_at_the_fermi_level_per_eV_cm3": 1.7e+21}}, "band_at_the_fermi_surface": {"slope_over_the_undoped_band's": 1.01, "with_only_the_seven_nearest_put_down_to_the_array": 1.01, "with_the_array's_own_slowing": 1.01, "weight_kept_percent": 98, "on_the_dopant_percent": 0.9, "mostly_in_its_shell": "s", "on_the_replaced_atom_when_undoped_percent": 0.9}, "scattering_potential_for_electrons_eV_ang3": 36.0}, "r²SCAN, a meta-GGA": {"k_mesh": "3×3×3, through Γ", "spin": "It was run without spin.", "outcome": "Each dopant gives 1 free electron to the host's conduction band, or 9.5×10²⁰ cm⁻³.", "undoped_gap_eV": 2.964, "gap_change_eV": 0.002, "conduction_edge": {"shift_eV": -0.003, "weight_kept_percent": 99, "on_the_dopant_percent": 0.8}, "valence_edge": {"shift_eV": -0.005, "weight_kept_percent": 96, "on_the_dopant_percent": 1.4}, "free_electrons": {"with_the_dopant": {"fermi_level_above_the_conduction_edge_eV": 1.036, "fermi_level_above_the_valence_edge_eV": 4.001, "absorption_edge's_rise_eV": 1.04, "optical_mass_in_electron_masses": 0.429, "unscreened_plasma_energy_eV": 1.75}, "undoped_in_a_uniform_background": {"gap_change_eV": -0.012, "fermi_level_above_the_conduction_edge_eV": 1.046, "absorption_edge's_rise_eV": 1.036, "optical_mass_in_electron_masses": 0.425, "unscreened_plasma_energy_eV": 1.76}, "undoped_with_rigid_bands": {"fermi_level_above_the_conduction_edge_eV": 1.043, "absorption_edge's_rise_eV": 1.045, "optical_mass_in_electron_masses": 0.425, "optical_mass_by_axis": {"along a": 0.436, "along b": 0.424, "normal to a and b": 0.416}, "unscreened_plasma_energy_eV": 1.76, "states_at_the_fermi_level_per_eV_cm3": 1.7e+21}, "rigid_bands'_change_with_spin_orbit_coupling": {"fermi_level's_depth_eV": 0.0, "optical_mass_percent": 0}}, "band_at_the_fermi_surface": {"slope_over_the_undoped_band's": 0.99, "with_only_the_seven_nearest_put_down_to_the_array": 0.99, "with_the_array's_own_slowing": 0.99, "weight_kept_percent": 98, "on_the_dopant_percent": 0.9, "mostly_in_its_shell": "p", "on_the_replaced_atom_when_undoped_percent": 0.9}, "scattering_potential_for_electrons_eV_ang3": 31.0}, "TASK, a meta-GGA made for band gaps": {"k_mesh": "3×3×3, through Γ", "spin": "It was run without spin.", "outcome": "Each dopant gives 1 free electron to the host's conduction band, or 9.5×10²⁰ cm⁻³.", "undoped_gap_eV": 4.059, "gap_change_eV": -0.03, "conduction_edge": {"shift_eV": -0.033, "weight_kept_percent": 98, "on_the_dopant_percent": 0.7}, "valence_edge": {"shift_eV": -0.003, "weight_kept_percent": 96, "on_the_dopant_percent": 1.4}, "free_electrons": {"with_the_dopant": {"fermi_level_above_the_conduction_edge_eV": 0.966, "fermi_level_above_the_valence_edge_eV": 4.995, "absorption_edge's_rise_eV": 0.94, "optical_mass_in_electron_masses": 0.441, "unscreened_plasma_energy_eV": 1.72}, "undoped_in_a_uniform_background": {"gap_change_eV": -0.034, "fermi_level_above_the_conduction_edge_eV": 0.976, "absorption_edge's_rise_eV": 0.945, "optical_mass_in_electron_masses": 0.437, "unscreened_plasma_energy_eV": 1.73}, "undoped_with_rigid_bands": {"fermi_level_above_the_conduction_edge_eV": 0.971, "absorption_edge's_rise_eV": 0.974, "optical_mass_in_electron_masses": 0.438, "optical_mass_by_axis": {"along a": 0.456, "along b": 0.433, "normal to a and b": 0.427}, "unscreened_plasma_energy_eV": 1.73, "states_at_the_fermi_level_per_eV_cm3": 1.8e+21}}, "band_at_the_fermi_surface": {"slope_over_the_undoped_band's": 0.99, "with_only_the_seven_nearest_put_down_to_the_array": 0.99, "with_the_array's_own_slowing": 0.99, "weight_kept_percent": 98, "on_the_dopant_percent": 0.9, "mostly_in_its_shell": "s", "on_the_replaced_atom_when_undoped_percent": 0.8}, "scattering_potential_for_electrons_eV_ang3": 40.0}, "LAK, a meta-GGA made for gaps and bonding": {"k_mesh": "3×3×3, through Γ", "spin": "It was run without spin.", "outcome": "Each dopant gives 1 free electron to the host's conduction band, or 9.5×10²⁰ cm⁻³.", "undoped_gap_eV": 3.245, "gap_change_eV": 0.012, "conduction_edge": {"shift_eV": 0.006, "weight_kept_percent": 99, "on_the_dopant_percent": 0.8}, "valence_edge": {"shift_eV": -0.006, "weight_kept_percent": 96, "on_the_dopant_percent": 1.2}, "free_electrons": {"with_the_dopant": {"fermi_level_above_the_conduction_edge_eV": 1.015, "fermi_level_above_the_valence_edge_eV": 4.272, "absorption_edge's_rise_eV": 1.029, "optical_mass_in_electron_masses": 0.431, "unscreened_plasma_energy_eV": 1.75}, "undoped_in_a_uniform_background": {"gap_change_eV": -0.005, "fermi_level_above_the_conduction_edge_eV": 1.026, "absorption_edge's_rise_eV": 1.023, "optical_mass_in_electron_masses": 0.426, "unscreened_plasma_energy_eV": 1.75}, "undoped_with_rigid_bands": {"fermi_level_above_the_conduction_edge_eV": 1.024, "absorption_edge's_rise_eV": 1.026, "optical_mass_in_electron_masses": 0.427, "optical_mass_by_axis": {"along a": 0.436, "along b": 0.425, "normal to a and b": 0.419}, "unscreened_plasma_energy_eV": 1.75, "states_at_the_fermi_level_per_eV_cm3": 1.7e+21}}, "band_at_the_fermi_surface": {"slope_over_the_undoped_band's": 0.99, "with_only_the_seven_nearest_put_down_to_the_array": 0.99, "with_the_array's_own_slowing": 0.99, "weight_kept_percent": 98, "on_the_dopant_percent": 0.9, "mostly_in_its_shell": "p", "on_the_replaced_atom_when_undoped_percent": 0.8}, "scattering_potential_for_electrons_eV_ang3": 33.0}, "agreement": "The methods agree on the number of free carriers. At the undoped lattice the gap narrows in HSE06 and TASK, and changes by no more than 0.01 eV in r²SCAN, and widens in LAK. Against the rigid bands', the optical mass changes by no more than 8% in HSE06, r²SCAN, TASK and LAK."}, "run_times": ["PBEsol relaxation of a doped cell in VASP, 8 runs (60 atoms): 169 to 629 s each on 8 vCPUs (AMD EPYC).", "r²SCAN relaxation of a doped cell in VASP, 8 runs (60 to 100 atoms): 621 to 4,334 s each on 32 vCPUs (AMD EPYC, Intel Xeon).", "r²SCAN bands of the doped cell in VASP (100 atoms): 1,026 s on 32 vCPUs (Intel Xeon).", "r²SCAN bands of the undoped cell in VASP (100 atoms): 1,295 s on 32 vCPUs (AMD EPYC).", "r²SCAN bands of the undoped cell with carriers in a uniform background in VASP (100 atoms): 778 s on 32 vCPUs (Intel Xeon).", "TASK bands of the doped cell in VASP (100 atoms): 1,262 s on 32 vCPUs (AMD EPYC).", "TASK bands of the undoped cell in VASP (100 atoms): 990 s on 32 vCPUs (AMD EPYC).", "TASK bands of the undoped cell with carriers in a uniform background in VASP (100 atoms): 1,483 s on 32 vCPUs (AMD EPYC).", "LAK bands of the doped cell in VASP (100 atoms): 1,393 s on 32 vCPUs (AMD EPYC).", "LAK bands of the undoped cell in VASP (100 atoms): 1,536 s on 32 vCPUs (AMD EPYC).", "LAK bands of the undoped cell with carriers in a uniform background in VASP (100 atoms): 1,179 s on 32 vCPUs (AMD EPYC).", "HSE06 bands of the doped cell in VASP (100 atoms): 16,766 s on 32 vCPUs (AMD EPYC).", "HSE06 bands of the undoped cell in VASP (100 atoms): 15,201 s on 32 vCPUs (AMD EPYC).", "HSE06 bands of the undoped cell with carriers in a uniform background in VASP (100 atoms): 10,836 s on 32 vCPUs (AMD EPYC).", "r²SCAN stress of the doped cell in VASP (100 atoms): 1,457 s on 32 vCPUs (AMD EPYC).", "r²SCAN stress of the undoped cell in VASP (100 atoms): 1,698 s on 32 vCPUs (AMD EPYC)."]}